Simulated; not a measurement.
{"formula": "Ca2CuIrO6", "space_group": "P2_1/c", "property": "relaxed structure and formation energy", "method": {"name": "r²SCAN", "program": "dft", "known_error": "On oxides and halides in our tests, it missed measured formation enthalpies by 0.07 eV per atom and volumes by 1% on average. Its competing phases and elements may have used one too. Put on one zero, their energies agreed within 0.13 meV per atom in nine of ten, but about one magnetic run in fifty ended in another state."}, "notes": ["A learned potential took the relaxation's first steps, and DFT finished it. No distortion of lower symmetry was looked for, except any that an order of spins or orbitals brings, so the crystal may be unstable against one.", "The values with spin–orbit coupling rest on a further run, with no atom moved and the spins started along c. All the others leave it out.", "The hull is built from a list of measured and predicted phases of these elements, in the same method. Most of those were relaxed by a learned potential and then loosely by DFT, which in a few left the potential's cell as it was.", "In our tests the cohesive energies of 22 transition metals missed by 0.4 eV per atom on average, and a compound carries its elements' errors in proportion.", "The states at the Fermi level are averaged over about 0.1 eV.", "A label such as O1 counts that element's sites, in the structure's order.", "The formation energy is relative to fcc Ca, fcc Cu, fcc Ir and O₂ molecules.", "The relaxed crystal is itself among the listed phases, one from the Materials Project.", "Without a U, r²SCAN can turn an insulating oxide or halide with moments into a metal.", "The magnetic orders were compared without spin–orbit coupling, which is strong on Ir, and can change which is lowest.", "r²SCAN can give a metal moments that are too large, or that the real one lacks, and can choose the wrong order."], "caution": "Some of these results are doubtful; see the notes after them.", "structure": {"cell": {"a": 5.405, "b": 5.649, "c": 9.205, "beta": 126.04}, "sites": [["Ca", "4e", 0.2628, 0.0635, 0.7493], ["Cu", "2a", 0, 0, 0], ["Ir", "2d", 0.5, 0, 0.5], ["O", "4e", 0.1517, 0.032, 0.2497], ["O", "4e", 0.2564, 0.6892, 0.0479], ["O", "4e", 0.3669, 0.2137, 0.0517]], "relaxed_in": "r²SCAN", "before_relaxation": {"source": "a calculated one from the Materials Project", "space_group": "P2_1/c", "cell": {"a": 5.421, "b": 5.634, "c": 9.401, "beta": 125.07}, "sites": [["Ca", "4e", 0.2648, 0.0605, 0.75], ["Cu", "2a", 0, 0, 0], ["Ir", "2d", 0.5, 0, 0.5], ["O", "4e", 0.1572, 0.0341, 0.2573], ["O", "4e", 0.2581, 0.6917, 0.0507], ["O", "4e", 0.3668, 0.2095, 0.053]]}}, "values": {"formation_energy_eV_per_atom": -1.826, "energy_above_hull_meV_per_atom": 28, "cohesive_energy_eV_per_atom": 5.05, "band_gap_eV": 0.0, "states_at_fermi_level_per_eV_per_atom": 0.1, "unenhanced_sommerfeld_coefficient_mJ_per_K2_per_mol_of_atoms": 0.24, "density_g_per_cm3": 6.31, "volume_Å3_per_atom": 11.36, "magnetic_order": "antiferromagnetic", "kind_of_order_is_decided_in_this_method": true, "net_moment_μB_per_formula_unit": 0.0, "formation_energy_with_spin_orbit_eV_per_atom": -1.835, "band_gap_with_spin_orbit_eV": 0.0, "states_at_fermi_level_with_spin_orbit_per_eV_per_atom": 0.11, "dimensions_of_bonding": 3, "is_polar": false, "nearest_neighbours_Å": {"Cu–O": 1.94, "Ir–O": 1.94, "Ca–O": 2.31}, "neighbours": {"Ca": "8 O at 2.31 to 2.64 Å [1 more O at 3.20 Å]", "Cu": "6 O (2 at 1.94 and 4 at 2.12 Å) [CuO₆ octahedron, angles 86 to 94°]", "Ir": "6 O at 1.94 Å [IrO₆ octahedron]", "O1": "1 Cu at 1.94 Å, 1 Ir at 1.94 Å (Cu–O–Ir 146°) and 2 Ca at 2.31 and 2.36 Å", "O2": "1 Ir at 1.94 Å, 1 Cu at 2.12 Å and 3 Ca (1 at 2.32, 1 at 2.55 and 1 at 2.61 Å)", "O3": "1 Ir at 1.94 Å, 1 Cu at 2.12 Å and 3 Ca (1 at 2.34, 1 at 2.53 and 1 at 2.64 Å)"}, "shortest_distances_of_other_pairs_Å": {"Ca–Cu": 3.09, "Ca–Ir": 3.09, "Cu–Ir": 3.72, "Ca–Ca": 3.78}, "lowest_mixture_of_other_formulas": [{"formula": "CaCu2O4", "space_group": "I4_1/a", "share_of_atoms": 0.35, "formation_energy_eV_per_atom": -1.502, "structure_is_from": "the Materials Project"}, {"formula": "Ca2Ir2O7", "space_group": "Fd-3m", "share_of_atoms": 0.275, "formation_energy_eV_per_atom": -1.795, "structure_is_from": "Alexandria"}, {"formula": "Ca5Ir3O12", "space_group": "P-62m", "share_of_atoms": 0.25, "formation_energy_eV_per_atom": -2.159, "structure_is_from": "OQMD"}, {"formula": "Ca3IrO6", "space_group": "R-3", "share_of_atoms": 0.125, "formation_energy_eV_per_atom": -2.364, "structure_is_from": "OQMD"}], "energy_above_that_mixture_meV_per_atom": 28}, "notes_on_the_results": {"notes": ["In a separate calculation of its elastic constants at 0 K, a strain lowered the structure's energy, so it came out mechanically unstable. These values are for it undistorted.", "Learned potentials relaxed some other structures of this formula and put them higher, and DFT didn't calculate them. The nearest is in space group C2, and is estimated to lie about 115 meV per atom higher.", "Against the structure on which the magnetic orders were first compared, the lowest one's relaxation strains the crystal by up to 1.5%.", "It has no gap, as the valence and conduction bands overlap, by at least 0.40 eV.", "With spin–orbit coupling it has no gap, as the valence and conduction bands overlap by at least 0.27 eV. Without it there is none, as they overlap by at least 0.40 eV. The two overlaps come from different k-points, so a change in them needn't all be the coupling's."]}, "run_times": {"relaxation_and_ground_state": ["The learned potential PET-MAD, first guess at the structure, which DFT may not use (20 atoms): 15 s on 4 vCPUs (Intel Xeon).", "r²SCAN single point, 2 runs (20 atoms): 19 s (120 k-points, light settings) and 23 s (48 k-points, spin-polarised) on 4 vCPUs (AMD EPYC).", "r²SCAN single point, 30 runs (spin-polarised): from 11 s (20 atoms, 120 k-points, light settings) to 3.7 min (40 atoms, 240 k-points) on 16 vCPUs (AMD EPYC), summing to 22 min.", "r²SCAN relaxation, 8 runs (spin-polarised): from 27 s (20 atoms, 180 k-points, 6 steps) to 2.9 min (40 atoms, 100 k-points, 8 steps) on 16 vCPUs (AMD EPYC), summing to 10 min.", "r²SCAN single point with band energies, 2 runs (20 atoms, 480 k-points, spin-polarised): 99 s (bands at 14 k-points) and 1.9 min (bands at 436 k-points) on 16 vCPUs (AMD EPYC).", "r²SCAN single point with density of states (20 atoms, 90 k-points, 720-point k-mesh for the density of states, spin-polarised): 32 s on 16 vCPUs (AMD EPYC).", "r²SCAN+SOC single point with density of states (20 atoms, 90 k-points, 720-point k-mesh for the density of states): 5.6 min on 16 vCPUs (AMD EPYC).", "r²SCAN+SOC single point with band energies (20 atoms, 90 k-points, bands at 14 k-points): 3.6 min on 16 vCPUs (AMD EPYC).", "Together these used 12 vCPU-hours."]}}